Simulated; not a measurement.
{"formula": "V4ZnGa3", "space_group": "Pmna", "property": "orbital make-up of the electronic states", "method": {"name": "r²SCAN, with Löwdin's projections of the states", "program": "our DFT code", "known_error": "In our tests on 61 crystals, our DFT code and VASP agreed within 0.05 eV on a centre and 1 point on a share nine times in ten, but another choice of orbitals often changes a share by 10 to 60% of itself, and typically moves a centre by 0.1 eV, or by 0.3 for an early metal's d and 0.7 for a metal's p."}, "notes": ["Our DFT code projects the states on free atoms' orbitals, made orthogonal by Löwdin's method, and our own script averages over energy, so counts and shares are approximate.", "A shell's centre is the mean energy of the middle 80% of its filled states, over all its element's atoms, and its marks are the means around their 10% and 90% points. Its count includes its share of the bonds, so a formally empty shell has one too.", "In our tests against measurement (in arXiv:1505.05245 and arXiv:2007.11150), r²SCAN put the d states of Zn and Cd 1.6 to 3.2 eV too high.", "Energies are from the Fermi level, and states are counted down to −17 eV. A shell may have gaps between its marks, so its centre is a mean and needn't be a level. Weight in a distant band can pull a mark far out, and the centre too.", "Densities of states are of both spins, and are converged to about 5%, except beside narrow peaks and in dips. Those at the Fermi level are averaged over about 0.1 eV, so beside a steep edge they take in its tail.", "The rest of the states lies in shells that aren't named, such as most elements' outer s, or in no orbital, as between the atoms. Most metals' empty p shells aren't projected on, so their neighbours' counts and shares take in part of that weight.", "The remaining notes are on the crystal's structure and ground state.", "r²SCAN can give a metal moments that are too large, or that the real one lacks, and can choose the wrong order."], "caution": "The crystal's structure or ground state is in some doubt; see the notes after the results.", "structure": {"cell": {"a": 7.85, "b": 5.32, "c": 5.333}, "sites": [["V", "2a", 0, 0, 0], ["V", "2c", 0.5, 0.5, 0], ["V", "4g", 0.25, 0.2609, 0.25], ["Zn", "2b", 0.5, 0, 0], ["Ga", "2d", 0, 0.5, 0], ["Ga", "4g", 0.25, 0.7593, 0.25]], "relaxed_in": "r²SCAN", "starting_structure": "a calculated one from the Alexandria database"}, "values": {"filled_shells": {"V 3d": {"electrons_per_atom": 4.0, "centre_eV": -1.69, "lower_mark_eV": -4.3, "upper_mark_eV": -0.4}, "Zn 3d": {"electrons_per_atom": 9.9, "centre_eV": -7.67, "lower_mark_eV": -7.9, "upper_mark_eV": -7.3}, "Ga 4s": {"electrons_per_atom": 1.1, "centre_eV": -7.29, "lower_mark_eV": -9.9, "upper_mark_eV": -3.2}, "Ga 4p": {"electrons_per_atom": 2.6, "centre_eV": -3.66, "lower_mark_eV": -7.8, "upper_mark_eV": -1.2}}, "states_at_the_fermi_level_per_eV_per_atom": 0.51, "mean_states_per_eV_per_atom_in_ranges_from_the_fermi_level": {"−1.5 to 0 eV": 0.77, "−0.3 to 0 eV": 0.53, "0 to 0.3 eV": 0.59, "0 to 1.5 eV": 0.93}, "shares_at_the_fermi_level_percent": {"V 3d": 83, "Ga 4p": 9, "Ga 4s": 1, "the rest": 6}, "states_at_the_fermi_level_per_eV_per_atom_of_its_element": {"V 3d": 0.84, "Zn 3d": 0.018, "Ga 4s": 0.013, "Ga 4p": 0.13}}, "ground_state": {"method": "r²SCAN", "program": "our DFT code", "energy_above_hull_meV_per_atom": 72, "magnetic_order": "ferrimagnetic"}, "notes_on_the_results": {"notes": ["Within 1.5 eV of the Fermi level the density of states, per eV and atom and averaged over about 0.1 eV, is highest (1.19) at +1.10 eV. Within 1.5 eV of the Fermi level it is lowest (0.51) at the Fermi level.", "The remaining notes are on the crystal's structure and ground state.", "In its magnetic order, a distortion shifts atoms by up to 0.04 Å, which is averaged out in the structure that is given."]}, "run_times": {"this_property": ["Our DFT code, r²SCAN single point with density of states (32 atoms, 140 k-points, 819-point k-mesh for the density of states, spin-polarised): 12 min on 16 vCPUs (Intel Xeon)."]}}